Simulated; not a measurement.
{"formula": "MnGa2O4", "space_group": "I-4", "property": "magnetocrystalline anisotropy and orbital moments", "method": {"name": "r²SCAN with spin–orbit coupling, in the projected form, by second variation", "program": "dft", "known_error": "On insulators with first-row d³ or high-spin d⁵ ions in our tests, it missed the measured anisotropy by up to 0.35 meV per magnetic atom. On eight of those in the DFT code, second variation missed by up to 0.13 meV, which was half of that crystal's measured value, and gave the wrong sign for one with a tiny anisotropy. r²SCAN has no unique form for spins that can tilt. On 60 random magnets with small cells, in the DFT code but with older PAW data and coarser k-meshes, the spin–orbit part in its multicollinear form, which we trust less, differed from the projected form's by a median of 21%, and had the other sign for 6. In the projected form, second variation came within 10% of self-consistent runs for 56 of the 58 of those that had both."}, "notes": ["These values belong to the calculated collinear order, which may well not be the real one, and another order would have others.", "In the calculated order, spins are opposed in half of the Mn–Mn pairs at 4.75 Å and in half at 5.38 Å. The real crystal's pattern can be another.", "The anisotropy is for 0 K, and includes the dipolar energy.", "The remaining notes are on the crystal's structure and ground state.", "In our tests on oxides of divalent Mn or Ni, the gap in r²SCAN with a U was mostly too narrow, by up to 1.8 eV.", "r²SCAN+U can choose the wrong magnetic order, or give one to a crystal that really has none."], "values": {"anisotropy_constant_MJ_per_m3": 0.052, "anisotropy_energy_meV_per_magnetic_atom": 0.031, "easy_axis": "[1 −0.01 −0.01]", "hard_axis": "[0 1 −0.46]", "direction_is_clear_of_the_known_error": false}, "measured": ["Measured on MnGa2O4 (spinel, Fd-3m): magnetic anisotropy constant -0.0041 MJ/m³ (antiferromagnetic state, derived from spin-reorientation field)."], "structure": {"cell": {"a": 4.754, "c": 8.41}, "sites": [["Mn", "2a", 0, 0, 0], ["Ga", "2b", 0, 0, 0.5], ["Ga", "2c", 0, 0.5, 0.25], ["O", "8g", 0.1971, 0.2638, 0.3826]], "relaxed_in": "r²SCAN+U (U = 1.7 eV on Mn)", "starting_structure": "a calculated one from the Open Quantum Materials Database"}, "ground_state": {"method": "r²SCAN+U", "program": "dft", "energy_above_hull_meV_per_atom": 113, "magnetic_order": "antiferromagnetic"}, "notes_on_the_results": {"notes": ["Spin–orbit coupling is added to the collinear state by second variation. In r²SCAN the spin moments within atomic spheres are Mn ±4.07, O ±0.04 μB. This calculation leaves out the U, so its moments and gap differ from the ground state's. Without spin–orbit coupling, and on a rough k-mesh, the gap is about 1.5 eV.", "The easiest direction comes out as [1 −0.01 −0.01]. Spins along [0.03 1 0.69] cost 0.0306 meV per magnetic atom more, and along [0 1 −0.46], the hardest, 0.0874. The barrier between the first two is K = 0.052 MJ/m³. K is less than semilocal functionals usually miss by in an insulator, so which direction is easier isn't settled. The order has less symmetry than the crystal, and this is for the domain whose spins are reversed by the shortest step along b and kept by that along a.", "In meV per magnetic atom, the energy along [0.03 1 0.69] less that along [1 −0.01 −0.01] is made of +0.0127 from spin–orbit coupling in second variation and +0.0179 from the dipolar fields between the atoms (without a sample's shape). Half the change in each element's spin–orbit energy is Mn +0.0154, Ga +0.0007, O −0.0029. That splits what two elements cause together equally between them, and would add up to the first part if second order were exact.", "Orbital moments projected on orthogonalised (Löwdin) atomic orbitals are all under 0.002 μB.", "The dipolar part is summed over the spin density of the run without spin–orbit coupling. It leaves out each atom's field on itself, taking an atom to be all the points that lie nearest to it. With touching spheres as the atoms, it would be +0.0092 meV per magnetic atom, in place of +0.0179.", "In its projected form, r²SCAN sees the spin density only along the direction that is being tested, so a tilt of the spins away from that direction has no exchange field.", "The finest k-mesh has 480 points, with a smearing of 0.05 eV. The directions are compared by their free energies at that smearing. The PAW data and the cutoff, of 594 eV, are the defaults of the DFT code.", "The remaining notes are on the crystal's structure and ground state.", "The crystal lies 113 meV per atom above another structure of this formula, one built by analogy with a form of CoGa₂O₄, in space group Fd-3m."]}, "run_times": {"this_property": ["r²SCAN single point (14 atoms, 60 k-points, spin-polarised): 26 s on 4 vCPUs (Intel Xeon).", "NumPy and SciPy, dipolar sum over the spin density: 8 s on 4 vCPUs (Intel Xeon).", "r²SCAN single point with force-theorem magnetic anisotropy, continued from the converged state (14 atoms, 60 k-points, 480-point k-mesh for the non-self-consistent bands, spin-polarised): 8.2 min on 4 vCPUs (Intel Xeon).", "Together these used 35 vCPU-minutes."]}}